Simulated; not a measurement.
{"formula": "Ag2NiCr2S6", "space_group": "C2/m", "property": "magnetic ordering temperature, exchange couplings and magnons", "method": {"name": "r²SCAN linear response, with a classical Monte Carlo", "program": "The DFT code and UppASD 6.0.2"}, "notes": ["The spins are turned slightly, with all the electrons free to relax, and the energy is mapped on E = −Σ J e·e over pairs of unit vectors, so a positive J favours parallel spins.", "The magnons are from linear spin-wave theory without anisotropy.", "The Curie–Weiss temperature is much rougher than an ordering temperature, and can have the wrong sign where couplings compete.", "A coupling's neighbours are the number of such pairs that an atom of its first site has, on average.", "With the same couplings, quantum spins S would have mean-field and Curie–Weiss temperatures (S + 1)/S times as large as these classical ones.", "The remaining notes are on the crystal's structure and ground state.", "r²SCAN can choose the wrong magnetic order, or give one to a crystal that really has none."], "caution": "Some of these results are doubtful; see the notes after them.", "values": {"neel_temperature_K": 127, "mean_field_temperature_K": 283, "curie_weiss_temperature_K": -176, "model_keeps_the_order": true, "magnon_bandwidth_meV": 50, "fastest_magnon_speed_km_per_s": 21, "slowest_magnon_speed_km_per_s": 5.1, "mean_spins_with_what_they_induce_μB": {"Cr": 2.89}, "chief_couplings": [{"pair": "Cr–Cr", "distance_Å": 3.2, "neighbours": 1, "spins": "opposed", "J_meV": -42.0}, {"pair": "Cr–Cr", "distance_Å": 3.55, "neighbours": 2, "spins": "parallel", "J_meV": 7.1}, {"pair": "Cr–Cr", "distance_Å": 5.91, "neighbours": 4, "spins": "opposed", "J_meV": 0.5}, {"pair": "Cr–Cr", "distance_Å": 6.0, "neighbours": 2, "spins": "parallel", "J_meV": -0.48}, {"pair": "Cr–Cr", "distance_Å": 6.79, "neighbours": 2, "spins": "opposed", "J_meV": -8.5}, {"pair": "Cr–Cr", "distance_Å": 7.0, "neighbours": 1, "spins": "opposed", "J_meV": -1.6}, {"pair": "Cr–Cr", "distance_Å": 8.81, "neighbours": 2, "spins": "parallel", "J_meV": 0.24}, {"pair": "Cr–Cr", "distance_Å": 8.81, "neighbours": 2, "spins": "opposed", "J_meV": 0.06}]}, "structure": {"cell": {"a": 5.995, "b": 10.191, "c": 7.076, "beta": 95.77}, "sites": [["Ag", "4g", 0, 0.1499, 0], ["Ni", "2c", 0, 0, 0.5], ["Cr", "4h", 0, 0.3432, 0.5], ["S", "4i", 0.3356, 0, 0.6894], ["S", "8j", 0.1386, 0.1619, 0.3258]], "relaxed_in": "r²SCAN", "starting_structure": "a calculated one from the Alexandria database"}, "ground_state": {"method": "r²SCAN", "program": "dft", "energy_above_hull_meV_per_atom": 65, "magnetic_order": "antiferromagnetic"}, "notes_on_the_results": {"notes": ["In this calculation it is an insulator.", "All of one atom's couplings add up to: Cr +73.1 meV. In such a sum each counts as positive where it favours this order. The model fades them out between 7 and 14 Å, and each sum is of the faded ones, though the chief couplings are given whole. In the model, parallel spins lie 59 meV per spin above this order, with the structure held.", "In the model this order is stable against every small turn, so no spiral, canting or other order lies lower.", "In one direction its order has next to no stiffness, since its layers or chains are hardly coupled or since couplings cancel, and a lone layer or chain of such spins never quite orders. So the Monte Carlo's figure is only an estimate: the temperature at which the order spreads across the finite sample that was simulated, or across one of its layers. Whether and where the real crystal orders would depend on its anisotropy and on quantum fluctuations, which are left out.", "The response is on a k-mesh of 75 points, with a smearing of 0.05 eV.", "For Cr, Mn, Fe and Ni, r²SCAN's couplings are usually too strong (judging by Alaei et al., arXiv:2504.15764). Classical spins order too low, which partly hides that in the temperature.", "The remaining notes are on the crystal's structure and ground state.", "Without a U, the gap in r²SCAN of a compound with moments on an open d shell can be several times too narrow."]}, "run_times": {"this_property": ["r²SCAN single point (22 atoms, 36 k-points, spin-polarised, light settings): 9 s on 16 vCPUs (AMD EPYC).", "r²SCAN single point with exchange couplings (22 atoms, 75 k-points, spin-polarised): 11 min on 16 vCPUs (Intel Xeon).", "UppASD, classical Heisenberg Monte Carlo temperature scan with the model's ground state and spin waves (4 spins and 198 couplings per cell, supercells of some thousands of spins): 92 s on 2 vCPUs (AMD EPYC).", "Together these used 3.1 vCPU-hours."]}}